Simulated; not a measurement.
{"formula": "Ce(SH)2Br", "space_group": "P2_1/m", "property": "effective masses", "method": {"name": "r²SCAN without spin–orbit coupling or phonons, as the bare bands' conductivity masses, averaged over each edge's carriers at 300 K", "program": "The DFT code and BoltzTraP2 26.3.1"}, "notes": ["A carrier's mass is the harmonic mean over directions.", "The distance to the next band is the least at one k-point, among the states within 0.1 eV of the edge.", "The moments are held in their order, which a real crystal may have lost at 300 K. Another order, even of nearly the same energy, can halve or double a heavy mass.", "Values are capped at 50 mₑ. A heavier mass is only rough, and the interpolation's noise can make it far too light.", "The remaining notes are on the crystal's structure and ground state.", "r²SCAN leaves the 4f electron of trivalent Ce at the Fermi level, which can make an insulator a metal. A partly filled 4f shell has several states in r²SCAN, and a calculation can end in one that is up to 0.1 eV per atom above the lowest.", "r²SCAN can choose the wrong magnetic order, or give one to a crystal that really has none."], "caution": "Some of these results are doubtful; see the notes after them.", "values": {"electron_mass_mₑ": "over 50", "electron_masses_by_direction_mₑ": {"at 10° from the normal to the ab plane": "over 50", "at 10° from a": "over 50", "along b": "over 50"}, "electron_density_of_states_mass_mₑ": 43, "effective_density_of_conduction_states_at_300_K_per_cm3": 7e+21, "distance_to_the_next_conduction_band_of_its_spin_eV": 0.0, "hole_mass_mₑ": "over 50", "hole_masses_by_direction_mₑ": {"along b": "over 50", "at 2° from [10−1]": "over 50", "along [101]": "over 50"}, "hole_density_of_states_mass_mₑ": 37, "effective_density_of_valence_states_at_300_K_per_cm3": 5.6e+21, "distance_to_the_next_valence_band_of_its_spin_eV": 0.0}, "structure": {"cell": {"a": 7.771, "b": 4.452, "c": 7.951, "beta": 118.32}, "sites": [["Ce", "2e", 0.1676, 0.25, 0.3329], ["H", "2e", 0.2601, 0.25, 0.8439], ["H", "2e", 0.6201, 0.25, 0.2582], ["S", "2e", 0.0956, 0.25, 0.6757], ["S", "2e", 0.5931, 0.25, 0.4127], ["Br", "2e", 0.7877, 0.25, 0.9222]], "relaxed_in": "r²SCAN", "starting_structure": "a calculated one, made by putting other elements into a structure from the Materials Project or the Crystallography Open Database and relaxing it with the learned potential PET-OMat"}, "ground_state": {"method": "r²SCAN", "program": "dft", "energy_above_hull_meV_per_atom": 0, "magnetic_order": "antiferromagnetic", "kind_of_order_is_decided_in_this_method": false}, "notes_on_the_results": {"notes": ["Electrons: 200 mₑ at 10° from the normal to the ab plane, 280 at 10° from a and 340 along b, with a harmonic mean of 260. Their density-of-states mass, with all bands and valleys, is 42.9 mₑ. At the edge's own wavevector, the next band of its spin lies 0.02 eV higher. Among the states within 0.1 eV of the edge, that vertical distance falls to zero.", "Holes: 500 mₑ along b, 530 at 2° from [10−1] and 600 along [101], with a harmonic mean of 540. Their density-of-states mass, with all bands and valleys, is 36.8 mₑ. At the edge's own wavevector, the next band of its spin lies 0.01 eV lower. Among the states within 0.1 eV of the edge, that vertical distance falls to zero.", "The gap of these bands, 1.01 eV, is well under HSE06's, 3.57, so their edges may be other states than the real ones, or have other shapes.", "The conduction band may be cerium's 4f, which r²SCAN misplaces.", "The magnetic cell is twice as large as the crystal's primitive cell. That folds the bands, so the next band can be the same one, brought from another wavevector.", "A check of the slopes at some points suggests that the interpolation makes the electrons about 10% too heavy.", "The remaining notes are on the crystal's structure and ground state.", "The magnetic order is undecided, since the states that were compared may fill their orbitals differently.", "In its magnetic order, a distortion shifts atoms by up to 0.01 Å, which is averaged out in the structure that is given.", "Beside the open 4f shell of trivalent Ce, the gap in r²SCAN usually opens at the 4f levels, and one of this size was typically a third of HSE06's in our tests."], "on_the_method": {"known_error": "We have no test on magnets or on bands as narrow as its electrons' and holes', whose masses depend strongly on the functional, and whose real carriers often hop as small polarons."}}, "run_times": {"this_property": ["r²SCAN single point with band energies, 5 runs (24 atoms, 90 k-points, spin-polarised): from 24 s (bands at 1 k-point) to 1.8 min (bands at 320 k-points) on 16 vCPUs (Intel Xeon), summing to 5.8 min.", "BoltzTraP2, band interpolation and Boltzmann transport (24 atoms, 16 bands, 61 irreducible k-points): 7 s on 4 vCPUs (Intel Xeon).", "Together these used 92 vCPU-minutes."]}}